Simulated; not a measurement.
{"formula": "La2Ti2O7", "space_group": "P2_1", "property": "each d shell's own U and V, and the gap and moments with them", "method": {"name": "linear response for U and V in r²SCAN, starting from the crystal as relaxed in r²SCAN", "program": "dft", "settings": {"element": "Ti"}, "run_in": "r²SCAN+U+V", "as_run": ["The DFT code calculated U and V by linear response in r²SCAN, without spin and with no atom moved, and repeated that until they were self-consistent."], "by_quantity": ["band gap: r²SCAN with its own U and V"], "in_general": "U, the repulsion within a d shell, and V, that with the ligands' p shells, come from their occupations' response to shifted levels, self-consistently in r²SCAN, on the ground state's structure and magnetic order. A U belongs to its functional and orbitals, here the 2+ ions'. Gaps missed measured ones by 0.4 eV on average in chlorides, bromides and chalcogenides, and 1 in oxides. MnF₂'s is over 3 eV too narrow. The DFT code calculates the states, their responses and each U and V. Our own scripts take means, gaps and orbitals' shares from its outputs, and the middle of any V that it gives only as a range.", "caveats": ["U and V are calculated, but the orbitals on which they act were chosen here partly for giving gaps nearer to some measured ones, perhaps including this crystal's."]}, "notes": ["The DFT code calculated U and V by linear response in r²SCAN, without spin and with no atom moved, and repeated that until they were self-consistent."], "structure": {"cell": {"a": 7.784, "b": 5.564, "c": 13.078, "beta": 98.57}, "sites": [["La", "2a", 0.1474, 0, 0.0819], ["La", "2a", 0.2267, 0.5906, 0.4026], ["La", "2a", 0.2792, 0.0963, 0.6148], ["La", "2a", 0.3505, 0.5429, 0.8894], ["Ti", "2a", 0.0318, 0.5845, 0.6193], ["Ti", "2a", 0.0775, 0.0533, 0.8225], ["Ti", "2a", 0.4168, 0.5491, 0.1741], ["Ti", "2a", 0.4726, 0.0858, 0.379], ["O", "2a", 0.0334, 0.3308, 0.5178], ["O", "2a", 0.0297, 0.8959, 0.686], ["O", "2a", 0.0864, 0.7929, 0.9076], ["O", "2a", 0.1033, 0.3861, 0.7266], ["O", "2a", 0.1216, 0.2734, 0.9303], ["O", "2a", 0.1741, 0.6319, 0.1952], ["O", "2a", 0.2233, 0.0508, 0.3924], ["O", "2a", 0.2733, 0.6612, 0.5932], ["O", "2a", 0.3274, 0.0217, 0.8084], ["O", "2a", 0.3834, 0.2782, 0.1028], ["O", "2a", 0.4033, 0.7633, 0.0611], ["O", "2a", 0.4381, 0.4001, 0.3154], ["O", "2a", 0.476, 0.3302, 0.5197], ["O", "2a", 0.4897, 0.8919, 0.2704]], "relaxed_in": "r²SCAN", "starting_structure": "a measured one from the Crystallography Open Database"}, "values": {"mean_U_by_linear_response_in_r²SCAN_in_eV": 5.86, "mean_V_to_the_ligands_by_linear_response_in_r²SCAN_in_eV": 1.05, "band_gap_by_r²SCAN+U+V_in_eV": 4.52, "band_gap_by_r²SCAN+U_with_its_own_U_and_no_V_in_eV": 4.14, "largest_moment_of_an_atom_by_r²SCAN+U+V_in_μB": 0}, "notes_on_the_results": {"notes": ["U: Ti1 5.87, Ti2 5.87, Ti3 5.87 and Ti4 5.85 eV. V: Ti–O 1.21 eV at 1.77 Å and 0.80 eV at 2.31 Å, with 0.75 to 1.24 eV at lengths between.", "Raising the d levels of one Ti atom drives electrons out of its shell at 0.307 per eV with the potential held, and at 0.117 once the other electrons have responded, on average over the Ti atoms. U is roughly the difference of those two rates' reciprocals.", "Occupations of the natural d orbitals, out of 1: Ti1, 1.90 electrons, 0.28, 0.26, 0.15 × 2, 0.12 of each spin; Ti2, 1.90 electrons, 0.29, 0.26, 0.13 × 3 of each spin; Ti3, 1.91 electrons, 0.28, 0.26, 0.15 × 2, 0.12 of each spin. The other atoms' are left out.", "Band gap: U and V give 4.52 eV, the same U alone gives 4.14 eV, and plain r²SCAN gives 3.31 eV.", "Within 0.3 eV of the k-mesh's band edges, the valence band is 93% O p, and the conduction band 74% Ti d, 6% O p and 20% other orbitals. Here d is counted on the 2+ ions' orbitals, and the other orbitals are all the rest, such as s bands and the other cations' empty shells."]}, "run_times": {"this_calculation": ["r²SCAN+U+V self-consistent Hubbard parameters by DFPT with ground states and bands (44 atoms, 4 k-points, 4-point q-mesh): 23 min on 60 vCPUs (AMD EPYC)."]}}